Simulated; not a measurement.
{"formula": "NaLiReBr6", "space_group": "P-31c", "property": "effective masses", "method": {"name": "r²SCAN+rVV10 without spin–orbit coupling or phonons, as the bare bands' conductivity masses, averaged over each edge's carriers at 300 K", "program": "The DFT code and BoltzTraP2 26.3.1"}, "notes": ["A carrier's mass is the harmonic mean over directions.", "The distance to the next band is the least at one k-point, among the states within 0.1 eV of the edge.", "The masses are averaged over magnetic domains.", "Spin–orbit coupling on its heavy atoms can change the masses markedly.", "The moments are held in their order, which a real crystal may have lost at 300 K. Another order, even of nearly the same energy, can halve or double a heavy mass.", "The remaining notes are on the crystal's structure and ground state.", "Without a U, the gap in r²SCAN+rVV10 of a compound with moments on an open d shell can be several times too narrow.", "With spin–orbit coupling a gap in r²SCAN+rVV10 is usually too narrow, so it needn't be nearer the real one than the gap without.", "The magnetic orders were compared without spin–orbit coupling, which is strong on Re, and can change which is lowest.", "r²SCAN+rVV10 can choose the wrong magnetic order, or give one to a crystal that really has none."], "caution": "Some of these results are doubtful; see the notes after them.", "values": {"electron_mass_mₑ": 7.0, "electron_masses_by_direction_mₑ": {"in the ab plane": 5.8, "along c": 12}, "electron_density_of_states_mass_mₑ": 7.4, "effective_density_of_conduction_states_at_300_K_per_cm3": 5e+20, "distance_to_the_next_conduction_band_of_its_spin_eV": 0.0, "hole_mass_mₑ": 5.3, "hole_masses_by_direction_mₑ": {"in the ab plane": 4.8, "along c": 6.6}, "hole_density_of_states_mass_mₑ": 5.2, "effective_density_of_valence_states_at_300_K_per_cm3": 3e+20, "distance_to_the_next_valence_band_of_its_spin_eV": 0.0}, "structure": {"cell": {"a": 6.684, "c": 12.546}, "sites": [["Na", "2b", 0, 0, 0], ["Li", "2c", "1/3", "2/3", 0.25], ["Re", "2d", "2/3", "1/3", 0.25], ["Br", "12i", 0.0182, 0.3677, 0.6338]], "relaxed_in": "r²SCAN+rVV10", "starting_structure": "a calculated one from the Alexandria database"}, "ground_state": {"method": "r²SCAN+rVV10", "program": "dft", "energy_above_hull_meV_per_atom": 20, "magnetic_order": "antiferromagnetic"}, "notes_on_the_results": {"notes": ["Two bands of one spin meet at the conduction bottom, to within 5 meV.", "The magnetic cell is twice as large as the crystal's primitive cell. That folds the bands, so the next band can be the same one, brought from another wavevector.", "The remaining notes are on the crystal's structure and ground state.", "The ground state's band edges weren't searched for again with spin–orbit coupling, so its gap with that may be too wide."], "on_the_method": {"known_error": "We have no test on magnets or on bands as narrow as its electrons' and holes', whose masses depend strongly on the functional, and whose real carriers often hop as small polarons."}}, "run_times": {"this_property": ["r²SCAN+rVV10 single point with band energies, 8 runs (36 atoms, 54 k-points, spin-polarised): from 23 s (bands at 20 k-points) to 6.2 min (bands at 160 k-points) on 16 vCPUs, summing to 31 min.", "BoltzTraP2, band interpolation and Boltzmann transport (36 atoms, 24 bands, 218 irreducible k-points): 5 s on 4 vCPUs (AMD EPYC).", "Together these used 8.4 vCPU-hours."]}}